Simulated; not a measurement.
{"formula": "Au4In3Sn2Sb", "space_group": "P3m1", "property": "band gap", "method": {"name": "HSE06, without phonons or spin–orbit coupling, but for the values that name the coupling", "program": "dft", "known_error": "In our tests HSE06 closed several narrow gaps, of up to 0.3 eV, and an optical one of 0.75 eV. A zero can also be false where the real crystal has a lower symmetry."}, "values": {"band_gap_eV": 0.0, "band_gap_with_spin_orbit_eV": 0.0}, "structure": {"cell": {"a": 4.545, "c": 13.336}, "sites": [["Au", "1a", 0, 0, 0], ["Au", "1a", 0, 0, 0.2152], ["Au", "1b", "1/3", "2/3", 0.4978], ["Au", "1b", "1/3", "2/3", 0.715], ["In", "1a", 0, 0, 0.4299], ["In", "1a", 0, 0, 0.7864], ["In", "1b", "1/3", "2/3", 0.9275], ["Sn", "1b", "1/3", "2/3", 0.2857], ["Sn", "1c", "2/3", "1/3", 0.0997], ["Sb", "1c", "2/3", "1/3", 0.6088]], "relaxed_in": "r²SCAN", "starting_structure": "a calculated one, made by putting other elements into a structure from the Materials Project or the Crystallography Open Database and relaxing it with the learned potential PET-OMat"}, "ground_state": {"method": "r²SCAN", "program": "dft", "energy_above_hull_meV_per_atom": 48, "band_gap_eV": 0.0, "band_gap_with_spin_orbit_eV": 0.0, "magnetic_order": "none"}, "notes_on_the_results": {"notes": ["When HSE06 is made self-consistent with spin–orbit coupling, there is still no gap."]}, "run_times": {"this_property": ["HSE06 single point with band energies (10 atoms, 72 k-points, bands at 5 k-points): 63 s on 16 vCPUs (AMD EPYC).", "r²SCAN+SOC single point with band energies (10 atoms, 144 k-points, with a search for the band edges over many further k-points): 26 s on 16 vCPUs (AMD EPYC).", "HSE06+SOC single point with band energies (10 atoms, 72 k-points, bands at 3 k-points): 6.4 min on 32 vCPUs (AMD EPYC).", "Together these used 3.8 vCPU-hours."]}}